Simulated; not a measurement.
{"material": "amorphous Ti₀.₉B₀.₁O₁.₉₅ on 4H-SiC", "family": "amorphous insulators on GaN and silicon carbide", "design": {"channel": "4H-SiC", "host": "Ti", "guest": "B", "share": 0.1, "nitrogen": 0}, "what": "one periodic stack of amorphous Ti₀.₉B₀.₁O₁.₉₅ and 4H-SiC(0001), with two interfaces", "formula": "Ti31B4C120H24O80Si120", "method": "Quenched from the melt with the learned potential PET-MAD, and partly relaxed in r²SCAN with the channel's inner planes held. The barriers use this stack's line-up, HSE06 edges for the channel, and dielectric-dependent PBE0 edges for the vibrating glass. The channel is two mirrored halves, whose backs are capped with hydrogen and face each other across a gap.", "check_against_measurements": {"summary": "Barriers for holes were compared with 18 photoemission values from three groups, mostly of simple oxides on GaN. A change of insulator within one group's values was 0.63 eV off, against 1.03 eV for predicting no change, but among the metal oxides alone it was hardly better than predicting no change. Barriers for electrons failed the same check (1.6 eV off, no better than no change), and oxynitrides, the interface's own dipole and the other properties are unchecked.", "properties": {"barrier for holes": {"bar": "missed, with an error in a change of 0.63 eV, where 0.5 was allowed and predicting no change gives 1.03", "least_change_taken_as_resolved": "0.65 eV"}}, "failed": {"barrier for electrons": "an error in a change of 1.63 eV, against a bar of 0.50 and 1.60 for predicting no change"}}, "known_limit": "Against 12 measured cases on GaN and SiC, ten of this method's conduction edges were within about 0.8 eV, as often high as low. MgO's was about 3 eV too low, and that of an oxide of Al and Ti 1.5 eV too high. So a change in the barrier for electrons between insulators was no better than predicting none.", "caveats": ["By our own rule, a cell is partly crystallised if its cations' strongest Bragg peak is over half a perfect crystal's. Glassy ones have 0.15 to 0.4 of it, and some lie between.", "The hybrid's gaps of these glasses can miss those of real films by about 2 eV either way. Silica's is 9.9 eV against a measured 8.9 (Afanas'ev and Stesmans, 2000), and MgO's barriers on GaN are 2.3 eV for holes and 0.1 for electrons, against a measured 1.2 and 2.8 (Supardan and colleagues, 2019)."], "quench_ps": 13.8, "partly_crystallised": false, "strongest_bragg_peak_of_the_cations": 0.388, "barriers_ev": {"electrons": -0.222, "holes": 1.752}, "r2scan_gap_at_one_k_point_ev": 1.466, "largest_force_left_ev_angstrom": 0.109, "structure_from_learned_potential": {"lattice_angstrom": [[9.228, 5.328, 0.0], [-9.228, 5.328, 0.0], [0.0, 0.0, 46.192]], "sites_fractional": [["Si", 0.9993, 0.5013, 0.5926], ["Si", 0.1673, 0.8324, 0.5924], ["Si", 0.9992, 0.9988, 0.5941], ["Si", 0.1618, 0.3295, 0.5941], ["Si", 0.3294, 0.664, 0.5939], ["Si", 0.3313, 0.1636, 0.594], ["Si", 0.4928, 0.4973, 0.594], ["Si", 0.6657, 0.8364, 0.5927], ["Si", 0.4977, 0.0004, 0.5934], ["Si", 0.6694, 0.3388, 0.594], ["Si", 0.8342, 0.6677, 0.593], ["Si", 0.8318, 0.1667, 0.5936], ["C", 0.1657, 0.666, 0.579], ["C", 0.3332, 0.9998, 0.5793], ["C", 0.1653, 0.1657, 0.5804], ["C", 0.3278, 0.4973, 0.5798], ["C", 0.4965, 0.8327, 0.5799], ["C", 0.4987, 0.3327, 0.5807], ["C", 0.6639, 0.666, 0.5809], ["C", 0.8345, 0.0016, 0.5796], ["C", 0.6654, 0.1678, 0.5804], ["C", 0.8339, 0.5021, 0.579], ["C", 0.0003, 0.8344, 0.5797], ["C", 0.9978, 0.3326, 0.5801], ["Si", 0.1666, 0.6664, 0.5386], ["Si", 0.3335, 0.0001, 0.5387], ["Si", 0.1664, 0.1666, 0.5392], ["Si", 0.332, 0.4993, 0.539], ["Si", 0.499, 0.8331, 0.539], ["Si", 0.4997, 0.3331, 0.5394], ["Si", 0.6659, 0.6663, 0.5393], ["Si", 0.8339, 0.0006, 0.5389], ["Si", 0.6664, 0.1669, 0.5391], ["Si", 0.8334, 0.5004, 0.5386], ["Si", 0.0001, 0.8337, 0.5388], ["Si", 0.9997, 0.3331, 0.539], ["C", 0.1667, 0.5, 0.5252], ["C", 0.3333, 0.8333, 0.5252], ["C", 0.1667, 1.0, 0.5252], ["C", 0.3333, 0.3333, 0.5252], ["C", 0.5, 0.6667, 0.5252], ["C", 0.5, 0.1667, 0.5252], ["C", 0.6667, 0.5, 0.5252], ["C", 0.8333, 0.8333, 0.5252], ["C", 0.6667, 1.0, 0.5252], ["C", 0.8333, 0.3333, 0.5252], ["C", 0.0, 0.6667, 0.5252], ["C", 0.0, 0.1667, 0.5252], ["Si", 0.1667, 0.5, 0.4842], ["Si", 0.3333, 0.8333, 0.4842], ["Si", 0.1667, 1.0, 0.4842], ["Si", 0.3333, 0.3333, 0.4842], ["Si", 0.5, 0.6667, 0.4842], ["Si", 0.5, 0.1667, 0.4842], ["Si", 0.6667, 0.5, 0.4842], ["Si", 0.8333, 0.8333, 0.4842], ["Si", 0.6667, 1.0, 0.4842], ["Si", 0.8333, 0.3333, 0.4842], ["Si", 0.0, 0.6667, 0.4842], ["Si", 0.0, 0.1667, 0.4842], ["C", 0.1667, 0.6667, 0.4706], ["C", 0.3333, 0.0, 0.4706], ["C", 0.1667, 0.1667, 0.4706], ["C", 0.3333, 0.5, 0.4706], ["C", 0.5, 0.8333, 0.4706], ["C", 0.5, 0.3333, 0.4706], ["C", 0.6667, 0.6667, 0.4706], ["C", 0.8333, 0.0, 0.4706], ["C", 0.6667, 0.1667, 0.4706], ["C", 0.8333, 0.5, 0.4706], ["C", 0.0, 0.8333, 0.4706], ["C", 0.0, 0.3333, 0.4706], ["Si", 0.1667, 0.6667, 0.4297], ["Si", 0.3333, 0.0, 0.4297], ["Si", 0.1667, 0.1667, 0.4297], ["Si", 0.3333, 0.5, 0.4297], ["Si", 0.5, 0.8333, 0.4297], ["Si", 0.5, 0.3333, 0.4297], ["Si", 0.6667, 0.6667, 0.4297], ["Si", 0.8333, 0.0, 0.4297], ["Si", 0.6667, 0.1667, 0.4297], ["Si", 0.8333, 0.5, 0.4297], ["Si", 0.0, 0.8333, 0.4297], ["Si", 0.0, 0.3333, 0.4297], ["C", 1.0, 0.5, 0.4162], ["C", 0.1667, 0.8333, 0.4162], ["C", 0.0, 0.0, 0.4162], ["C", 0.1667, 0.3333, 0.4162], ["C", 0.3333, 0.6667, 0.4162], ["C", 0.3333, 0.1667, 0.4162], ["C", 0.5, 0.5, 0.4162], ["C", 0.6667, 0.8333, 0.4162], ["C", 0.5, 1.0, 0.4162], ["C", 0.6667, 0.3333, 0.4162], ["C", 0.8333, 0.6667, 0.4162], ["C", 0.8333, 0.1667, 0.4162], ["Si", 1.0, 0.5, 0.3752], ["Si", 0.1667, 0.8333, 0.3752], ["Si", 0.0, 0.0, 0.3752], ["Si", 0.1667, 0.3333, 0.3752], ["Si", 0.3333, 0.6667, 0.3752], ["Si", 0.3333, 0.1667, 0.3752], ["Si", 0.5, 0.5, 0.3752], ["Si", 0.6667, 0.8333, 0.3752], ["Si", 0.5, 1.0, 0.3752], ["Si", 0.6667, 0.3333, 0.3752], ["Si", 0.8333, 0.6667, 0.3752], ["Si", 0.8333, 0.1667, 0.3752], ["C", 0.1667, 0.6667, 0.3616], ["C", 0.3333, 0.0, 0.3616], ["C", 0.1667, 0.1667, 0.3616], ["C", 0.3333, 0.5, 0.3616], ["C", 0.5, 0.8333, 0.3616], ["C", 0.5, 0.3333, 0.3616], ["C", 0.6667, 0.6667, 0.3616], ["C", 0.8333, 0.0, 0.3616], ["C", 0.6667, 0.1667, 0.3616], ["C", 0.8333, 0.5, 0.3616], ["C", 0.0, 0.8333, 0.3616], ["C", 0.0, 0.3333, 0.3616], ["H", 0.1667, 0.6667, 0.3384], ["H", 0.3333, 0.0, 0.3384], ["H", 0.1667, 0.1667, 0.3384], ["H", 0.3333, 0.5, 0.3384], ["H", 0.5, 0.8333, 0.3384], ["H", 0.5, 0.3333, 0.3384], ["H", 0.6667, 0.6667, 0.3384], ["H", 0.8333, 0.0, 0.3384], ["H", 0.6667, 0.1667, 0.3384], ["H", 0.8333, 0.5, 0.3384], ["H", 0.0, 0.8333, 0.3384], ["H", 0.0, 0.3333, 0.3384], ["Si", 0.9986, 0.5021, 0.0012], ["Si", 0.1714, 0.8404, 0.0003], ["Si", 0.0028, 0.0081, 0.0002], ["Si", 0.1702, 0.3406, 0.9998], ["Si", 0.334, 0.6753, 0.9997], ["Si", 0.3318, 0.1727, 0.9985], ["Si", 0.5024, 0.5099, 0.9981], ["Si", 0.6709, 0.8357, 0.9998], ["Si", 0.5046, 0.0052, 0.0021], ["Si", 0.6693, 0.335, 0.0008], ["Si", 0.836, 0.668, 0.0003], ["Si", 0.831, 0.167, 0.0011], ["C", 0.1665, 0.6709, 0.0137], ["C", 0.3365, 0.007, 0.0136], ["C", 0.1681, 0.1726, 0.0139], ["C", 0.3357, 0.5078, 0.0131], ["C", 0.5033, 0.8366, 0.0137], ["C", 0.5011, 0.3391, 0.0117], ["C", 0.6697, 0.6698, 0.0134], ["C", 0.8345, 0.0023, 0.0142], ["C", 0.6681, 0.17, 0.0152], ["C", 0.8332, 0.5019, 0.0149], ["C", 0.0029, 0.8389, 0.0126], ["C", 0.0002, 0.335, 0.0133], ["Si", 0.1667, 0.6674, 0.0546], ["Si", 0.3337, 0.0016, 0.0545], ["Si", 0.167, 0.1678, 0.0544], ["Si", 0.334, 0.5015, 0.0541], ["Si", 0.5006, 0.8334, 0.0545], ["Si", 0.4999, 0.3346, 0.0536], ["Si", 0.6668, 0.6668, 0.0543], ["Si", 0.8335, 0.0001, 0.0547], ["Si", 0.6669, 0.1673, 0.0553], ["Si", 0.833, 0.5002, 0.055], ["Si", 0.0005, 0.8343, 0.0541], ["Si", 0.0001, 0.3333, 0.0544], ["C", 0.1667, 0.5, 0.068], ["C", 0.3333, 0.8333, 0.068], ["C", 0.1667, 1.0, 0.068], ["C", 0.3333, 0.3333, 0.068], ["C", 0.5, 0.6667, 0.068], ["C", 0.5, 0.1667, 0.068], ["C", 0.6667, 0.5, 0.068], ["C", 0.8333, 0.8333, 0.068], ["C", 0.6667, 1.0, 0.068], ["C", 0.8333, 0.3333, 0.068], ["C", 0.0, 0.6667, 0.068], ["C", 0.0, 0.1667, 0.068], ["Si", 0.1667, 0.5, 0.109], ["Si", 0.3333, 0.8333, 0.109], ["Si", 0.1667, 1.0, 0.109], ["Si", 0.3333, 0.3333, 0.109], ["Si", 0.5, 0.6667, 0.109], ["Si", 0.5, 0.1667, 0.109], ["Si", 0.6667, 0.5, 0.109], ["Si", 0.8333, 0.8333, 0.109], ["Si", 0.6667, 1.0, 0.109], ["Si", 0.8333, 0.3333, 0.109], ["Si", 0.0, 0.6667, 0.109], ["Si", 0.0, 0.1667, 0.109], ["C", 0.1667, 0.6667, 0.1227], ["C", 0.3333, 0.0, 0.1227], ["C", 0.1667, 0.1667, 0.1227], ["C", 0.3333, 0.5, 0.1227], ["C", 0.5, 0.8333, 0.1227], ["C", 0.5, 0.3333, 0.1227], ["C", 0.6667, 0.6667, 0.1227], ["C", 0.8333, 0.0, 0.1227], ["C", 0.6667, 0.1667, 0.1227], ["C", 0.8333, 0.5, 0.1227], ["C", 0.0, 0.8333, 0.1227], ["C", 0.0, 0.3333, 0.1227], ["Si", 0.1667, 0.6667, 0.1635], ["Si", 0.3333, 0.0, 0.1635], ["Si", 0.1667, 0.1667, 0.1635], ["Si", 0.3333, 0.5, 0.1635], ["Si", 0.5, 0.8333, 0.1635], ["Si", 0.5, 0.3333, 0.1635], ["Si", 0.6667, 0.6667, 0.1635], ["Si", 0.8333, 0.0, 0.1635], ["Si", 0.6667, 0.1667, 0.1635], ["Si", 0.8333, 0.5, 0.1635], ["Si", 0.0, 0.8333, 0.1635], ["Si", 0.0, 0.3333, 0.1635], ["C", 1.0, 0.5, 0.177], ["C", 0.1667, 0.8333, 0.177], ["C", 0.0, 0.0, 0.177], ["C", 0.1667, 0.3333, 0.177], ["C", 0.3333, 0.6667, 0.177], ["C", 0.3333, 0.1667, 0.177], ["C", 0.5, 0.5, 0.177], ["C", 0.6667, 0.8333, 0.177], ["C", 0.5, 1.0, 0.177], ["C", 0.6667, 0.3333, 0.177], ["C", 0.8333, 0.6667, 0.177], ["C", 0.8333, 0.1667, 0.177], ["Si", 1.0, 0.5, 0.218], ["Si", 0.1667, 0.8333, 0.218], ["Si", 0.0, 0.0, 0.218], ["Si", 0.1667, 0.3333, 0.218], ["Si", 0.3333, 0.6667, 0.218], ["Si", 0.3333, 0.1667, 0.218], ["Si", 0.5, 0.5, 0.218], ["Si", 0.6667, 0.8333, 0.218], ["Si", 0.5, 1.0, 0.218], ["Si", 0.6667, 0.3333, 0.218], ["Si", 0.8333, 0.6667, 0.218], ["Si", 0.8333, 0.1667, 0.218], ["C", 0.1667, 0.6667, 0.2317], ["C", 0.3333, 0.0, 0.2317], ["C", 0.1667, 0.1667, 0.2317], ["C", 0.3333, 0.5, 0.2317], ["C", 0.5, 0.8333, 0.2317], ["C", 0.5, 0.3333, 0.2317], ["C", 0.6667, 0.6667, 0.2317], ["C", 0.8333, 0.0, 0.2317], ["C", 0.6667, 0.1667, 0.2317], ["C", 0.8333, 0.5, 0.2317], ["C", 0.0, 0.8333, 0.2317], ["C", 0.0, 0.3333, 0.2317], ["H", 0.1667, 0.6667, 0.2548], ["H", 0.3333, 0.0, 0.2548], ["H", 0.1667, 0.1667, 0.2548], ["H", 0.3333, 0.5, 0.2548], ["H", 0.5, 0.8333, 0.2548], ["H", 0.5, 0.3333, 0.2548], ["H", 0.6667, 0.6667, 0.2548], ["H", 0.8333, 0.0, 0.2548], ["H", 0.6667, 0.1667, 0.2548], ["H", 0.8333, 0.5, 0.2548], ["H", 0.0, 0.8333, 0.2548], ["H", 0.0, 0.3333, 0.2548], ["O", 0.9936, 0.1511, 0.9188], ["Ti", 0.878, 0.1217, 0.8824], ["Ti", 0.1765, 0.6841, 0.6556], ["O", 0.2374, 0.761, 0.9119], ["Ti", 0.6577, 0.0028, 0.6499], ["O", 0.4447, 0.8118, 0.8227], ["O", 0.3116, 0.173, 0.9636], ["O", 0.6474, 0.864, 0.6797], ["O", 0.8052, 0.7949, 0.8349], ["O", 0.8661, 0.6945, 0.7893], ["O", 0.6854, 0.517, 0.9233], ["O", 0.155, 0.5126, 0.916], ["O", 0.5288, 0.3291, 0.8908], ["O", 0.3088, 0.3682, 0.9165], ["O", 0.1798, 0.8297, 0.6276], ["Ti", 0.5241, 0.3073, 0.7049], ["O", 0.002, 0.5042, 0.6282], ["O", 0.6991, 0.8872, 0.7329], ["Ti", 0.6485, 0.1537, 0.9377], ["O", 0.4904, 0.6122, 0.6793], ["O", 0.8734, 0.3972, 0.6763], ["O", 0.4695, 0.6722, 0.9211], ["O", 0.7902, 0.9308, 0.7825], ["Ti", 0.237, 0.081, 0.7884], ["Ti", 0.5639, 0.2107, 0.7648], ["O", 0.8885, 0.1083, 0.7436], ["O", 0.7505, 0.7147, 0.6741], ["Ti", 0.9899, 0.3523, 0.6582], ["Ti", 0.9418, 0.8234, 0.6607], ["Ti", 0.8092, 0.0223, 0.7025], ["O", 0.169, 0.51, 0.6713], ["O", 0.2499, 0.9593, 0.8672], ["B", 0.7847, 0.9682, 0.7545], ["O", 0.5385, 0.1059, 0.8553], ["O", 0.6203, 0.3865, 0.7817], ["Ti", 0.1904, 0.1862, 0.9341], ["O", 0.1964, 0.8557, 0.9647], ["Ti", 0.3532, 0.4166, 0.7596], ["O", 0.2075, 0.0895, 0.9062], ["Ti", 0.4889, 0.0016, 0.8203], ["O", 0.5018, 0.5372, 0.9632], ["Ti", 0.3534, 0.6192, 0.8169], ["O", 0.9622, 0.0093, 0.8724], ["O", 0.807, 0.1451, 0.9658], ["O", 0.6911, 0.3649, 0.6288], ["Ti", 0.055, 0.2008, 0.7679], ["O", 0.9937, 0.6861, 0.6713], ["Ti", 0.8012, 0.5006, 0.6572], ["O", 0.7344, 0.077, 0.9161], ["Ti", 0.3406, 0.4842, 0.6574], ["O", 0.8396, 0.6546, 0.9652], ["O", 0.465, 0.4887, 0.6287], ["Ti", 0.4175, 0.1137, 0.8806], ["O", 0.4627, 0.0525, 0.9177], ["O", 0.1457, 0.3157, 0.6303], ["O", 0.1828, 0.3547, 0.9647], ["O", 0.6083, 0.1045, 0.7901], ["B", 0.123, 0.6196, 0.9129], ["O", 0.1713, 0.3549, 0.7458], ["O", 0.4092, 0.5755, 0.7824], ["O", 0.512, 0.0058, 0.9664], ["Ti", 0.4881, 0.4529, 0.8625], ["Ti", 0.6277, 0.6702, 0.9296], ["O", 0.8263, 0.1655, 0.6297], ["Ti", 0.3233, 0.011, 0.6576], ["O", 0.4543, 0.3917, 0.7315], ["O", 0.9835, 0.5, 0.9662], ["O", 0.6166, 0.481, 0.8359], ["O", 0.3207, 0.1424, 0.6289], ["Ti", 0.8528, 0.5137, 0.9423], ["O", 0.327, 0.2277, 0.8576], ["Ti", 0.9063, 0.8721, 0.8009], ["O", 0.9849, 0.5972, 0.9134], ["Ti", 0.1139, 0.1459, 0.6624], ["O", 0.7884, 0.8473, 0.9155], ["O", 0.6857, 0.3243, 0.9656], ["O", 0.5022, 0.0066, 0.63], ["O", 0.9856, 0.2578, 0.7974], ["O", 0.6892, 0.8389, 0.9643], ["B", 0.6433, 0.3915, 0.9085], ["O", 0.9984, 0.9924, 0.6299], ["O", 0.2601, 0.2667, 0.7876], ["O", 0.284, 0.3067, 0.6752], ["Ti", 0.338, 0.8655, 0.942], ["O", 0.0023, 0.027, 0.9646], ["Ti", 0.1559, 0.057, 0.8605], ["O", 0.1517, 0.9895, 0.672], ["O", 0.4366, 0.1395, 0.6836], ["O", 0.3163, 0.6526, 0.6293], ["O", 0.3833, 0.5237, 0.8461], ["O", 0.9343, 0.9713, 0.6851], ["Ti", 0.747, 0.5154, 0.8066], ["O", 0.6186, 0.6332, 0.8831], ["O", 0.8468, 0.672, 0.6283], ["O", 0.3303, 0.0029, 0.8099], ["Ti", 0.7606, 0.8256, 0.8706], ["O", 0.6321, 0.2614, 0.7287], ["O", 0.1573, 0.5395, 0.8215], ["Ti", 0.3018, 0.508, 0.9359], ["O", 0.6545, 0.4451, 0.6822], ["O", 0.7274, 0.3281, 0.9145], ["B", 0.6296, 0.7261, 0.6772], ["O", 0.0032, 0.217, 0.6808], ["O", 0.3036, 0.8347, 0.6746], ["Ti", 0.845, 0.0103, 0.941], ["O", 0.7234, 0.1089, 0.6829], ["O", 0.6699, 0.8626, 0.6274], ["O", 0.856, 0.4406, 0.8193], ["O", 0.7114, 0.9613, 0.867], ["O", 0.9461, 0.2775, 0.8597], ["O", 0.0604, 0.0156, 0.7698], ["Ti", 0.9841, 0.3787, 0.8248], ["O", 0.3299, 0.6959, 0.9642], ["O", 0.0863, 0.9979, 0.8224], ["O", 0.3697, 0.1189, 0.7594]]}, "structure_after_r2scan": {"lattice_angstrom": [[9.228, 5.328, 0.0], [-9.228, 5.328, 0.0], [0.0, 0.0, 46.192]], "sites_fractional": [["Si", 0.9993, 0.4996, 0.5924], ["Si", 0.1679, 0.831, 0.5924], ["Si", 0.9975, 0.9947, 0.594], ["Si", 0.1638, 0.3296, 0.5927], ["Si", 0.3294, 0.6626, 0.5935], ["Si", 0.3298, 0.1628, 0.5938], ["Si", 0.4951, 0.4988, 0.5934], ["Si", 0.666, 0.8363, 0.5925], ["Si", 0.4988, 0.9996, 0.5934], ["Si", 0.6692, 0.3374, 0.5938], ["Si", 0.8356, 0.6658, 0.5926], ["Si", 0.8329, 0.1661, 0.5927], ["C", 0.1657, 0.6648, 0.579], ["C", 0.3338, 0.9995, 0.5796], ["C", 0.1641, 0.1633, 0.58], ["C", 0.3296, 0.4975, 0.5792], ["C", 0.4965, 0.8316, 0.5799], ["C", 0.4984, 0.3319, 0.5809], ["C", 0.666, 0.6667, 0.5808], ["C", 0.8347, 0.0005, 0.5794], ["C", 0.6658, 0.1669, 0.5803], ["C", 0.8336, 0.4997, 0.5787], ["C", 0.0012, 0.8328, 0.5795], ["C", 0.9987, 0.3321, 0.5796], ["Si", 0.1665, 0.6662, 0.5386], ["Si", 0.3337, 0.0, 0.5388], ["Si", 0.166, 0.1658, 0.539], ["Si", 0.3324, 0.4995, 0.5387], ["Si", 0.4988, 0.8328, 0.539], ["Si", 0.4996, 0.3329, 0.5394], ["Si", 0.6664, 0.6665, 0.5392], ["Si", 0.8341, 0.0003, 0.5388], ["Si", 0.6663, 0.1667, 0.5391], ["Si", 0.8334, 0.4999, 0.5385], ["Si", 0.0003, 0.8334, 0.5388], ["Si", 0.9997, 0.333, 0.5387], ["C", 0.1667, 0.5, 0.5252], ["C", 0.3333, 0.8333, 0.5252], ["C", 0.1667, 1.0, 0.5252], ["C", 0.3333, 0.3333, 0.5252], ["C", 0.5, 0.6667, 0.5252], ["C", 0.5, 0.1667, 0.5252], ["C", 0.6667, 0.5, 0.5252], ["C", 0.8333, 0.8333, 0.5252], ["C", 0.6667, 1.0, 0.5252], ["C", 0.8333, 0.3333, 0.5252], ["C", 0.0, 0.6667, 0.5252], ["C", 0.0, 0.1667, 0.5252], ["Si", 0.1667, 0.5, 0.4842], ["Si", 0.3333, 0.8333, 0.4842], ["Si", 0.1667, 1.0, 0.4842], ["Si", 0.3333, 0.3333, 0.4842], ["Si", 0.5, 0.6667, 0.4842], ["Si", 0.5, 0.1667, 0.4842], ["Si", 0.6667, 0.5, 0.4842], ["Si", 0.8333, 0.8333, 0.4842], ["Si", 0.6667, 1.0, 0.4842], ["Si", 0.8333, 0.3333, 0.4842], ["Si", 0.0, 0.6667, 0.4842], ["Si", 0.0, 0.1667, 0.4842], ["C", 0.1667, 0.6667, 0.4706], ["C", 0.3333, 0.0, 0.4706], ["C", 0.1667, 0.1667, 0.4706], ["C", 0.3333, 0.5, 0.4706], ["C", 0.5, 0.8333, 0.4706], ["C", 0.5, 0.3333, 0.4706], ["C", 0.6667, 0.6667, 0.4706], ["C", 0.8333, 0.0, 0.4706], ["C", 0.6667, 0.1667, 0.4706], ["C", 0.8333, 0.5, 0.4706], ["C", 0.0, 0.8333, 0.4706], ["C", 0.0, 0.3333, 0.4706], ["Si", 0.1667, 0.6667, 0.4297], ["Si", 0.3333, 0.0, 0.4297], ["Si", 0.1667, 0.1667, 0.4297], ["Si", 0.3333, 0.5, 0.4297], ["Si", 0.5, 0.8333, 0.4297], ["Si", 0.5, 0.3333, 0.4297], ["Si", 0.6667, 0.6667, 0.4297], ["Si", 0.8333, 0.0, 0.4297], ["Si", 0.6667, 0.1667, 0.4297], ["Si", 0.8333, 0.5, 0.4297], ["Si", 0.0, 0.8333, 0.4297], ["Si", 0.0, 0.3333, 0.4297], ["C", 1.0, 0.5, 0.4162], ["C", 0.1667, 0.8333, 0.4162], ["C", 0.0, 0.0, 0.4162], ["C", 0.1667, 0.3333, 0.4162], ["C", 0.3333, 0.6667, 0.4162], ["C", 0.3333, 0.1667, 0.4162], ["C", 0.5, 0.5, 0.4162], ["C", 0.6667, 0.8333, 0.4162], ["C", 0.5, 1.0, 0.4162], ["C", 0.6667, 0.3333, 0.4162], ["C", 0.8333, 0.6667, 0.4162], ["C", 0.8333, 0.1667, 0.4162], ["Si", 1.0, 0.5, 0.3752], ["Si", 0.1667, 0.8333, 0.3752], ["Si", 0.0, 0.0, 0.3752], ["Si", 0.1667, 0.3333, 0.3752], ["Si", 0.3333, 0.6667, 0.3752], ["Si", 0.3333, 0.1667, 0.3752], ["Si", 0.5, 0.5, 0.3752], ["Si", 0.6667, 0.8333, 0.3752], ["Si", 0.5, 1.0, 0.3752], ["Si", 0.6667, 0.3333, 0.3752], ["Si", 0.8333, 0.6667, 0.3752], ["Si", 0.8333, 0.1667, 0.3752], ["C", 0.1667, 0.6667, 0.3616], ["C", 0.3333, 0.0, 0.3616], ["C", 0.1667, 0.1667, 0.3616], ["C", 0.3333, 0.5, 0.3616], ["C", 0.5, 0.8333, 0.3616], ["C", 0.5, 0.3333, 0.3616], ["C", 0.6667, 0.6667, 0.3616], ["C", 0.8333, 0.0, 0.3616], ["C", 0.6667, 0.1667, 0.3616], ["C", 0.8333, 0.5, 0.3616], ["C", 0.0, 0.8333, 0.3616], ["C", 0.0, 0.3333, 0.3616], ["H", 0.1667, 0.6667, 0.3384], ["H", 0.3333, 0.0, 0.3384], ["H", 0.1667, 0.1667, 0.3384], ["H", 0.3333, 0.5, 0.3384], ["H", 0.5, 0.8333, 0.3384], ["H", 0.5, 0.3333, 0.3384], ["H", 0.6667, 0.6667, 0.3384], ["H", 0.8333, 0.0, 0.3384], ["H", 0.6667, 0.1667, 0.3384], ["H", 0.8333, 0.5, 0.3384], ["H", 0.0, 0.8333, 0.3384], ["H", 0.0, 0.3333, 0.3384], ["Si", 0.9978, 0.4994, 0.0012], ["Si", 0.1702, 0.8362, 0.0002], ["Si", 0.0018, 0.0046, 1.0], ["Si", 0.1692, 0.3365, 0.9998], ["Si", 0.3341, 0.6717, 0.9997], ["Si", 0.3303, 0.1675, 0.9985], ["Si", 0.5002, 0.5037, 0.9996], ["Si", 0.6695, 0.8322, 0.0005], ["Si", 0.5033, 0.0018, 0.0022], ["Si", 0.6682, 0.3313, 0.0005], ["Si", 0.833, 0.6638, 0.9999], ["Si", 0.8296, 0.1632, 0.0007], ["C", 0.1663, 0.6676, 0.0135], ["C", 0.3351, 0.003, 0.0136], ["C", 0.1671, 0.169, 0.0138], ["C", 0.334, 0.504, 0.0133], ["C", 0.5025, 0.8338, 0.0137], ["C", 0.5, 0.3343, 0.0119], ["C", 0.6682, 0.6663, 0.0138], ["C", 0.834, 0.9995, 0.014], ["C", 0.6674, 0.167, 0.0149], ["C", 0.8323, 0.4993, 0.0146], ["C", 0.0011, 0.8349, 0.012], ["C", 0.9992, 0.3319, 0.0129], ["Si", 0.1667, 0.6668, 0.0545], ["Si", 0.3335, 0.0009, 0.0545], ["Si", 0.1667, 0.1671, 0.0544], ["Si", 0.3334, 0.5009, 0.0543], ["Si", 0.5004, 0.8328, 0.0546], ["Si", 0.4997, 0.3334, 0.0538], ["Si", 0.6669, 0.6663, 0.0545], ["Si", 0.8335, 0.9998, 0.0547], ["Si", 0.6668, 0.1668, 0.0552], ["Si", 0.8327, 0.4998, 0.0548], ["Si", 0.0002, 0.8336, 0.054], ["Si", 0.9997, 0.3326, 0.0543], ["C", 0.1667, 0.5, 0.068], ["C", 0.3333, 0.8333, 0.068], ["C", 0.1667, 1.0, 0.068], ["C", 0.3333, 0.3333, 0.068], ["C", 0.5, 0.6667, 0.068], ["C", 0.5, 0.1667, 0.068], ["C", 0.6667, 0.5, 0.068], ["C", 0.8333, 0.8333, 0.068], ["C", 0.6667, 1.0, 0.068], ["C", 0.8333, 0.3333, 0.068], ["C", 0.0, 0.6667, 0.068], ["C", 0.0, 0.1667, 0.068], ["Si", 0.1667, 0.5, 0.109], ["Si", 0.3333, 0.8333, 0.109], ["Si", 0.1667, 1.0, 0.109], ["Si", 0.3333, 0.3333, 0.109], ["Si", 0.5, 0.6667, 0.109], ["Si", 0.5, 0.1667, 0.109], ["Si", 0.6667, 0.5, 0.109], ["Si", 0.8333, 0.8333, 0.109], ["Si", 0.6667, 1.0, 0.109], ["Si", 0.8333, 0.3333, 0.109], ["Si", 0.0, 0.6667, 0.109], ["Si", 0.0, 0.1667, 0.109], ["C", 0.1667, 0.6667, 0.1227], ["C", 0.3333, 0.0, 0.1227], ["C", 0.1667, 0.1667, 0.1227], ["C", 0.3333, 0.5, 0.1227], ["C", 0.5, 0.8333, 0.1227], ["C", 0.5, 0.3333, 0.1227], ["C", 0.6667, 0.6667, 0.1227], ["C", 0.8333, 0.0, 0.1227], ["C", 0.6667, 0.1667, 0.1227], ["C", 0.8333, 0.5, 0.1227], ["C", 0.0, 0.8333, 0.1227], ["C", 0.0, 0.3333, 0.1227], ["Si", 0.1667, 0.6667, 0.1635], ["Si", 0.3333, 0.0, 0.1635], ["Si", 0.1667, 0.1667, 0.1635], ["Si", 0.3333, 0.5, 0.1635], ["Si", 0.5, 0.8333, 0.1635], ["Si", 0.5, 0.3333, 0.1635], ["Si", 0.6667, 0.6667, 0.1635], ["Si", 0.8333, 0.0, 0.1635], ["Si", 0.6667, 0.1667, 0.1635], ["Si", 0.8333, 0.5, 0.1635], ["Si", 0.0, 0.8333, 0.1635], ["Si", 0.0, 0.3333, 0.1635], ["C", 1.0, 0.5, 0.177], ["C", 0.1667, 0.8333, 0.177], ["C", 0.0, 0.0, 0.177], ["C", 0.1667, 0.3333, 0.177], ["C", 0.3333, 0.6667, 0.177], ["C", 0.3333, 0.1667, 0.177], ["C", 0.5, 0.5, 0.177], ["C", 0.6667, 0.8333, 0.177], ["C", 0.5, 1.0, 0.177], ["C", 0.6667, 0.3333, 0.177], ["C", 0.8333, 0.6667, 0.177], ["C", 0.8333, 0.1667, 0.177], ["Si", 1.0, 0.5, 0.218], ["Si", 0.1667, 0.8333, 0.218], ["Si", 0.0, 0.0, 0.218], ["Si", 0.1667, 0.3333, 0.218], ["Si", 0.3333, 0.6667, 0.218], ["Si", 0.3333, 0.1667, 0.218], ["Si", 0.5, 0.5, 0.218], ["Si", 0.6667, 0.8333, 0.218], ["Si", 0.5, 1.0, 0.218], ["Si", 0.6667, 0.3333, 0.218], ["Si", 0.8333, 0.6667, 0.218], ["Si", 0.8333, 0.1667, 0.218], ["C", 0.1667, 0.6667, 0.2317], ["C", 0.3333, 0.0, 0.2317], ["C", 0.1667, 0.1667, 0.2317], ["C", 0.3333, 0.5, 0.2317], ["C", 0.5, 0.8333, 0.2317], ["C", 0.5, 0.3333, 0.2317], ["C", 0.6667, 0.6667, 0.2317], ["C", 0.8333, 0.0, 0.2317], ["C", 0.6667, 0.1667, 0.2317], ["C", 0.8333, 0.5, 0.2317], ["C", 0.0, 0.8333, 0.2317], ["C", 0.0, 0.3333, 0.2317], ["H", 0.1667, 0.6667, 0.2548], ["H", 0.3333, 0.0, 0.2548], ["H", 0.1667, 0.1667, 0.2548], ["H", 0.3333, 0.5, 0.2548], ["H", 0.5, 0.8333, 0.2548], ["H", 0.5, 0.3333, 0.2548], ["H", 0.6667, 0.6667, 0.2548], ["H", 0.8333, 0.0, 0.2548], ["H", 0.6667, 0.1667, 0.2548], ["H", 0.8333, 0.5, 0.2548], ["H", 0.0, 0.8333, 0.2548], ["H", 0.0, 0.3333, 0.2548], ["O", 0.9916, 0.1382, 0.9177], ["Ti", 0.8798, 0.1068, 0.8812], ["Ti", 0.1679, 0.6714, 0.6558], ["O", 0.2431, 0.7508, 0.9123], ["Ti", 0.6641, 0.0053, 0.6502], ["O", 0.4612, 0.7673, 0.8221], ["O", 0.3105, 0.1623, 0.9636], ["O", 0.6503, 0.8618, 0.6794], ["O", 0.805, 0.778, 0.8346], ["O", 0.8548, 0.6489, 0.7898], ["O", 0.6843, 0.512, 0.921], ["O", 0.1597, 0.5033, 0.9165], ["O", 0.5292, 0.3125, 0.8899], ["O", 0.3029, 0.348, 0.9162], ["O", 0.1838, 0.8277, 0.6277], ["Ti", 0.5544, 0.2867, 0.7048], ["O", 0.0026, 0.499, 0.6281], ["O", 0.6891, 0.8876, 0.7344], ["Ti", 0.6499, 0.1461, 0.9379], ["O", 0.4866, 0.6156, 0.6797], ["O", 0.8808, 0.3882, 0.675], ["O", 0.4815, 0.6493, 0.9204], ["O", 0.7978, 0.8971, 0.7815], ["Ti", 0.2367, 0.0216, 0.7902], ["Ti", 0.5613, 0.1664, 0.765], ["O", 0.9123, 0.0768, 0.7437], ["O", 0.7373, 0.7001, 0.6683], ["Ti", 0.9903, 0.3323, 0.6574], ["Ti", 0.9394, 0.8213, 0.6606], ["Ti", 0.8129, 0.0041, 0.7033], ["O", 0.1675, 0.5008, 0.6706], ["O", 0.2518, 0.9288, 0.8698], ["B", 0.7916, 0.9473, 0.7548], ["O", 0.5378, 0.0744, 0.8537], ["O", 0.587, 0.3411, 0.7806], ["Ti", 0.1842, 0.1666, 0.9345], ["O", 0.1931, 0.8458, 0.9645], ["Ti", 0.3812, 0.3611, 0.763], ["O", 0.1914, 0.0628, 0.9069], ["Ti", 0.4935, 0.9541, 0.8208], ["O", 0.4988, 0.5249, 0.9644], ["Ti", 0.3573, 0.5758, 0.8141], ["O", 0.9597, 0.9921, 0.8712], ["O", 0.804, 0.1376, 0.9652], ["O", 0.6898, 0.3611, 0.6288], ["Ti", 0.0743, 0.1565, 0.7689], ["O", 0.9957, 0.6813, 0.6707], ["Ti", 0.8097, 0.4954, 0.6563], ["O", 0.7346, 0.0681, 0.9152], ["Ti", 0.3464, 0.4951, 0.6558], ["O", 0.8239, 0.6453, 0.9643], ["O", 0.4719, 0.4974, 0.6281], ["Ti", 0.4224, 0.0912, 0.8788], ["O", 0.4685, 0.0439, 0.9175], ["O", 0.1543, 0.3187, 0.6287], ["O", 0.1831, 0.3467, 0.9646], ["O", 0.6077, 0.0645, 0.7909], ["B", 0.1272, 0.6104, 0.9137], ["O", 0.2002, 0.3084, 0.7484], ["O", 0.4256, 0.527, 0.782], ["O", 0.5111, 0.0018, 0.9664], ["Ti", 0.5019, 0.4381, 0.8611], ["Ti", 0.6365, 0.6633, 0.9357], ["O", 0.8304, 0.167, 0.6289], ["Ti", 0.3232, 0.9972, 0.6572], ["O", 0.4643, 0.3492, 0.73], ["O", 0.982, 0.4978, 0.966], ["O", 0.6324, 0.4485, 0.8354], ["O", 0.3097, 0.1407, 0.629], ["Ti", 0.8515, 0.5063, 0.9419], ["O", 0.3248, 0.1842, 0.8568], ["Ti", 0.9057, 0.8321, 0.8009], ["O", 0.9886, 0.5889, 0.9136], ["Ti", 0.1568, 0.1618, 0.6576], ["O", 0.7841, 0.8345, 0.9154], ["O", 0.6848, 0.3202, 0.9652], ["O", 0.5035, 0.006, 0.6301], ["O", 0.9996, 0.2124, 0.7981], ["O", 0.6869, 0.8306, 0.9647], ["B", 0.6428, 0.3822, 0.9078], ["O", 0.9945, 0.982, 0.63], ["O", 0.2696, 0.2094, 0.7906], ["O", 0.3045, 0.3191, 0.6729], ["Ti", 0.3378, 0.8574, 0.9428], ["O", 0.0005, 0.0215, 0.9642], ["Ti", 0.1534, 0.0212, 0.8619], ["O", 0.159, 0.9952, 0.6718], ["O", 0.4541, 0.1331, 0.6807], ["O", 0.3146, 0.6478, 0.629], ["O", 0.37, 0.4676, 0.8426], ["O", 0.9153, 0.9232, 0.691], ["Ti", 0.7383, 0.4652, 0.8037], ["O", 0.6132, 0.6164, 0.8759], ["O", 0.8564, 0.666, 0.6275], ["O", 0.3251, 0.9337, 0.8106], ["Ti", 0.7578, 0.8113, 0.8697], ["O", 0.6442, 0.2222, 0.7302], ["O", 0.1607, 0.5066, 0.8155], ["Ti", 0.3049, 0.4912, 0.9358], ["O", 0.6773, 0.4423, 0.685], ["O", 0.7306, 0.3237, 0.9144], ["B", 0.6275, 0.7222, 0.6755], ["O", 0.0163, 0.1917, 0.676], ["O", 0.3004, 0.8266, 0.6744], ["Ti", 0.8415, 0.0015, 0.9401], ["O", 0.7457, 0.1103, 0.6825], ["O", 0.6709, 0.8662, 0.6271], ["O", 0.8487, 0.3833, 0.8104], ["O", 0.7108, 0.9488, 0.8656], ["O", 0.951, 0.261, 0.8579], ["O", 0.0657, 0.9644, 0.7706], ["Ti", 0.9902, 0.3441, 0.821], ["O", 0.3357, 0.6922, 0.9639], ["O", 0.087, 0.9482, 0.8236], ["O", 0.3693, 0.0664, 0.76]]}, "definitions": "The barrier for holes is the channel's valence edge less the insulator's, and that for electrons is the insulator's conduction edge less the channel's. By our own rule, the glass's valence edge passes over one filled level for every 20 anions, which in oxides usually puts it 0.2 to 0.7 eV under the highest, and with nitrogen can put it further. Its conduction edge passes over up to as many empty levels that are spread over fewer than ten atoms.", "run_times": ["r²SCAN and HSE06 on the channel's crystal (8 atoms): 8 s on 16 vCPUs (Intel Xeon).", "melt, quench and vibrations of the glass with PET-MAD, 6 runs (106 atoms): 2,119 to 2,227 s each on 4 vCPUs (AMD EPYC).", "r²SCAN relaxation of the glass in the DFT code, 6 runs (106 atoms): 169 to 763 s each on 16 vCPUs (AMD EPYC, Intel Xeon).", "levels of the glass in the DFT code, once with HSE06 and twice with dielectric-dependent PBE0, 6 runs (106 atoms): 281 to 658 s each on 16 vCPUs (AMD EPYC, Intel Xeon).", "melt and quench of the insulator on the channel with PET-MAD, 10 runs (283 atoms): 676 to 2,225 s each on 16 vCPUs (AMD EPYC, Intel Xeon).", "r²SCAN relaxation of the stack in the DFT code, 10 runs (379 atoms): 234 to 877 s each on 16 vCPUs (AMD EPYC, Intel Xeon)."]}